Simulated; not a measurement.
{"material": "amorphous Hf₅₉Al₃₀Ti₁₁ oxide", "nominal_atomic_percent": {"Al": 10.53, "Hf": 20.7, "O": 64.91, "Ti": 3.86}, "how_its_cells_were_made": "The learned potential PET-MAD-S 1.6 cooled 6 melts of about 99 atoms (starting temperature 3900 to 4400 K) at 85 to 98 K/ps, with its pressure corrected to DFT's, to 45% of their starting temperature, and then to 300 K in a few ps. VASP, in r²SCAN+rVV10 without spin, then relaxed each glass's atoms and volume at 0 K. Springs kept the hot anions from pairing. So fast a quench leaves more disorder than a real glass has, and the composition may really crystallise or unmix.", "cell": "Number 1 of 6. One cell's values scatter about the glass's.", "atoms_in_the_cell": {"Al": 10, "Hf": 20, "O": 63, "Ti": 4}, "structure": {"method": "A learned potential's quench, last relaxed in r²SCAN+rVV10 by our DFT code.", "cubic_cell_side_angstrom": 10.601, "positions_angstrom": {"Al": [[4.63, 10.34, 7.65], [3.26, 10.03, 4.43], [8.81, 6.27, 8.45], [1.29, 7.58, 4.25], [7.24, 7.03, 3.4], [2.84, 10.51, 10.38], [2.24, 0.96, 7.4], [1.6, 7.58, 9.67], [1.05, 2.43, 9.97], [0.44, 6.0, 7.14]], "Hf": [[4.48, 8.17, 1.09], [3.72, 4.13, 8.06], [9.99, 7.46, 1.03], [7.06, 6.33, 0.56], [7.63, 0.22, 7.46], [10.09, 3.08, 7.5], [8.89, 2.78, 0.61], [0.12, 0.07, 5.19], [6.37, 3.68, 2.76], [8.38, 10.22, 2.52], [1.7, 2.13, 2.65], [3.29, 7.04, 6.52], [6.62, 5.0, 5.68], [5.85, 7.38, 8.01], [4.01, 4.08, 0.64], [4.73, 0.62, 2.12], [8.71, 8.24, 5.72], [1.96, 4.48, 4.87], [6.89, 3.49, 8.81], [4.57, 2.02, 5.58]], "O": [[0.39, 2.54, 1.15], [8.49, 3.95, 5.43], [7.9, 6.57, 5.05], [2.96, 2.83, 4.24], [4.92, 10.12, 0.41], [3.47, 0.18, 6.18], [4.61, 0.61, 4.09], [4.31, 8.59, 7.5], [2.35, 4.05, 1.88], [1.24, 6.48, 5.62], [3.38, 5.01, 6.17], [2.77, 8.69, 10.44], [9.66, 7.2, 7.18], [0.11, 8.54, 9.89], [3.83, 9.33, 2.64], [5.6, 3.71, 7.1], [8.65, 6.96, 10.03], [0.83, 4.29, 6.52], [2.87, 1.08, 1.24], [6.73, 0.71, 2.06], [4.76, 2.7, 1.93], [5.8, 4.86, 1.19], [9.94, 2.85, 9.57], [0.65, 7.1, 2.64], [1.08, 2.08, 8.17], [8.96, 0.79, 0.82], [10.07, 9.37, 1.59], [8.44, 6.57, 2.06], [8.09, 2.28, 7.65], [6.02, 7.42, 2.09], [1.76, 6.87, 8.06], [2.75, 8.41, 4.96], [2.56, 6.02, 3.63], [7.14, 1.99, 10.22], [2.51, 3.59, 9.8], [0.42, 3.55, 3.71], [8.69, 10.45, 9.13], [9.97, 5.01, 8.26], [3.22, 2.49, 6.98], [4.21, 6.06, 8.34], [1.08, 0.51, 10.17], [7.6, 9.21, 0.76], [1.02, 10.44, 6.84], [5.02, 3.57, 9.56], [1.73, 0.39, 3.87], [7.86, 4.46, 10.33], [8.79, 10.31, 5.94], [5.97, 3.15, 4.63], [3.35, 0.39, 8.75], [10.51, 8.67, 4.72], [6.33, 5.42, 3.69], [3.53, 6.23, 0.99], [9.43, 1.02, 3.58], [0.97, 6.37, 0.26], [7.22, 5.64, 7.91], [6.12, 10.22, 8.83], [5.37, 6.63, 6.12], [5.82, 0.81, 6.72], [7.29, 8.6, 7.17], [10.25, 2.01, 5.74], [8.32, 3.3, 2.56], [7.79, 8.74, 3.77], [5.74, 7.41, 10.08]], "Ti": [[9.4, 2.88, 4.29], [1.99, 5.85, 1.89], [10.09, 10.22, 10.35], [6.97, 0.02, 10.47]]}}, "density": {"method": "The volume that VASP's r²SCAN+rVV10 gave after the learned potential's quench.", "known_error": "It was 4% from the measured density (root mean square) in 45 oxide glasses and dense films.", "g_per_cm3": 7.02}, "thermal_conductivity": {"method": "Calculated by the harmonic theory of Allen and Feldman, in r²SCAN+rVV10 without spin, by our plane-wave PAW DFT code. That relaxed the cell's atoms again at its volume, to 0.003 eV/Å, and found its force constants by perturbation theory, at 500 eV and Γ. They were interpolated to 4×4×4 wavevectors, with the long-ranged forces of the Born charges. A mode's diffusivity sums its couplings to the others by the heat flux, and we gave that sum's delta function a Gaussian's standard deviation of 1.3 meV, which is four spacings of the lower half of the modes. The modes have Bose–Einstein statistics, and the structure is frozen at every temperature. Anharmonicity, the long free paths of sound waves, any electrons' heat and a film's interfaces are left out.", "known_error": "It usually reads low, and it failed its check on films. For about 55 bulk oxide glasses at room temperature, it gave a median 0.8 of the measured value, and 0.65 to 1.1 for eight in ten. About a quarter of those were measured as diffusivities, which we multiplied by our own heat capacities. For 19 oxide and nitride films the median was 0.8 too, but that range was 0.5 to 1.6, and it predicted the changes between one laboratory's films no better than assuming none. In–Zn and In–Ga–Zn oxides read 0.45 to 0.75, and no oxide of Hf or Zr could be checked. Other temperatures are nearly unchecked, and the cold values can be much lower still, as Si₃N₄'s was at 100 K.", "at_300_k_w_per_m_k": 0.815, "along_x_y_and_z_at_300_k_w_per_m_k": [0.831, 0.757, 0.859], "by_temperature_w_per_m_k": {"100 K": 0.36, "150 K": 0.52, "200 K": 0.647, "250 K": 0.744, "300 K": 0.815, "400 K": 0.908, "500 K": 0.962, "600 K": 0.994}}, "dielectric_response": {"method": "Perturbation theory in r²SCAN+rVV10 by our DFT code, on a shifted 2×2×2 mesh, with the ions' part from the harmonic modes at Γ. One soft mode can dominate that part in a cell.", "known_error": "These weren't themselves checked against measurements. In 356 oxide cells both constants were a median 2% above those of a method in VASP, whose static constant erred by about 25% against measured oxides. That one was 1.6 to 1.8 times too high for five of nine films with much La or Zr, and only 0.4 to 0.6 of the four highest measured constants, those of Nb₂O₅, SrTa₂O₆, LaLuO₃ and a bismuth borate.", "electronic_dielectric_constant": 3.93, "static_dielectric_constant": 16.6, "mean_born_charges_e": {"Al": 3.09, "Hf": 4.89, "O": -2.32, "Ti": 4.33}}, "run_times": ["r²SCAN+rVV10 relaxation, perturbation theory with a field and Allen–Feldman sums in our DFT code (97 atoms): 698 s on 16 vCPUs (AMD EPYC)."]}